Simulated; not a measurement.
{"formula": "FeSb2S4", "space_group": "Pnma", "property": "sound speeds, the Debye temperature, and rough estimates of the thermal conductivity", "method": {"name": "Christoffel's equation for sound, starting from the crystal as relaxed in LDA", "program": "dft", "run_in": "LDA", "by_quantity": ["Debye temperature, longitudinal speed of sound, transverse speed of sound: LDA, from the elastic constants"], "in_general": "The elastic constants, from strained cells in the ground state's own method, give the speeds and the Debye temperature. Cahill's model gives the conductivity of a glass, and Slack's formula a rough one for the crystal, with no scattering calculated and the anharmonicity guessed from Poisson's ratio. In our test on 51 measured crystals, with r²SCAN's elastic constants, Slack's was typically off by a factor of 2.6, either way. The ground state's own program gives the stresses. Our own scripts fit the elastic constants to them, and apply the published formulas."}, "caution": "Some of these results are doubtful; see the notes after them.", "structure": {"cell": {"a": 10.915, "b": 3.564, "c": 13.275}, "sites": [["Fe", "4c", 0.166, 0.25, 0.1587], ["Sb", "4c", 0.0328, 0.25, 0.6057], ["Sb", "4c", 0.3499, 0.25, 0.4136], ["S", "4c", 0.0966, 0.25, 0.3106], ["S", "4c", 0.2194, 0.25, 0.7155], ["S", "4c", 0.2676, 0.25, 0.0147], ["S", "4c", 0.44, 0.25, 0.5973]], "relaxed_in": "LDA", "starting_structure": "a measured one from the Crystallography Open Database"}, "values": {"longitudinal_sound_speed_of_a_polycrystal_in_km/s": 4.58, "shear_sound_speed_of_a_polycrystal_in_km/s": 2.51, "Debye_mean_of_the_sound_speeds_in_km/s": 2.78, "highest_sound_speed_in_any_direction_in_km/s": 5.46, "lowest_sound_speed_in_any_direction_in_km/s": 2.2, "acoustic_impedance_of_a_polycrystal_in_MRayl": 25.2, "Debye_temperature_from_the_elastic_constants_in_K": 313, "least_lattice_thermal_conductivity_at_300_K_by_Cahill's_model_in_W/(m_K)": 0.71, "lattice_thermal_conductivity_at_300_K_by_Slack's_formula_in_W/(m_K)": null}, "notes_on_the_results": {"notes": ["Sound, from the elastic constants by the DFT code's LDA: in a polycrystal 4.58 km/s lengthwise and 2.51 in shear, from a bulk modulus of 69.3 GPa, a shear modulus of 34.7 GPa and a density of 5.50 g/cm³. Its acoustic impedance is 25.2 MRayl.", "The three waves' speeds in km/s are 4.25, 2.72 and 2.28 along a; 5.46, 2.72 and 2.72 along b; 4.05, 2.72 and 2.28 along c. Over all directions they range from 2.20 to 5.46.", "Debye temperature: 313 K, from a mean speed of 2.78 km/s, which is over the single crystal's directions and weights the slowest waves most.", "Cahill's model gives 0.71 W/(m K) at 300 K for the conductivity that its lattice would have as a glass, which is roughly the least that it could have.", "In LDA it is a metal, whose electrons carry and scatter heat, so Slack's estimate is left out.", "A strain moves atoms by up to 0.14 Å, so a constant may depend on the strain's size."]}, "run_times": {"this_calculation": ["LDA relaxation in a fixed cell for the elastic constants, 15 runs (28 atoms, 665 k-points): from 2.1 min (3 steps) to 9.4 min (7 steps) on 16 vCPUs, summing to 90 min.", "LDA single point for the elastic constants (28 atoms, 665 k-points): 67 s on 16 vCPUs (Intel Xeon).", "Together these used 24 vCPU-hours."]}}